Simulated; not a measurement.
{"formula": "Fe2NiGa", "space_group": "F-43m", "property": "surface energy and work function", "of": {"face": "(1 1 1)", "terminations": ["Fe, with Ga at 0.83 Å beneath it as cut", "Fe, with Ni at 0.83 Å beneath it as cut"]}, "method": {"name": "r²SCAN on a slab", "program": "dft", "known_error": "In our r²SCAN tests on four faces of Fe and Ni, work functions were 0.25 to 1.0 eV too low, and Fe's mean surface energy matched measurement; other magnets' are untested."}, "notes": ["The slab was started in the crystal's magnetic order, and no other was tried at the face.", "The surface stress is rough: in our test on one face of a metal, it went from 0.8 to 1.9 N/m with the mesh and the thickness.", "The moments are sizes, for each element's outermost atoms, however deep those lie. Each is within a sphere whose radius is about 0.4 of its atom's shortest bond, so a change in that bond at the face changes the value by that alone.", "The cut breaks 28.2 Fe–Ga (2.48 to 2.86 Å), 28.2 Fe–Ni (2.48 to 2.86 Å), 21.2 Fe–Fe (2.48 Å) and 7.1 Ni–Ga (2.48 Å) bonds per nm², for the two new faces together.", "The slab's two sides differ, so its energy and stress are their means, and any pair of numbers is in the order of the terminations.", "The slab is bare and stoichiometric. A learned potential (PET-OMat) chose its cut and starting positions, from which r²SCAN relaxed it, with its middle held. A reconstruction may have been missed, and no other thickness was tried.", "The remaining notes are on the crystal's structure and ground state.", "r²SCAN puts the magnetic metals Cr, Fe and Co too low in energy beside many of their compounds, so one that has been made can seem unstable, most of all where that element is among its competing phases.", "r²SCAN can give a metal moments that are too large, or that the real one lacks, and can choose the wrong order."], "values": {"mean_surface_energy_J_per_m2": 2.16, "work_function_eV": [3.69, 4.07], "mean_tensile_surface_stress_averaged_over_directions_N_per_m": 1.2, "outer_atoms_move_out_from_slab_middle_A": [{"Fe": -0.13}, {"Fe": -0.12}], "moment_within_spheres_of_topmost_atoms_μB": [{"Fe": 2.99, "Ni": 0.52}, {"Fe": 3.13, "Ni": 0.61}], "their_moment_within_spheres_in_the_crystal_μB": [{"Fe": 2.2, "Ni": 0.55}, {"Fe": 2.86, "Ni": 0.55}]}, "structure": {"cell": {"a": 5.721}, "sites": [["Fe", "4a", 0, 0, 0], ["Fe", "4c", 0.25, 0.25, 0.25], ["Ni", "4b", 0.5, 0.5, 0.5], ["Ga", "4d", 0.75, 0.75, 0.75]], "relaxed_in": "r²SCAN", "starting_structure": "a calculated one from the Open Quantum Materials Database", "slab": {"atoms": 16, "thickness_A": 13.2, "surface_cell": {"a": 4.05, "b": 4.05, "gamma": 120.0}}}, "ground_state": {"method": "r²SCAN", "program": "dft", "energy_above_hull_meV_per_atom": 28, "magnetic_order": "ferromagnetic"}, "notes_on_the_results": {"notes": ["Another cut of this face gives 2.17 J/m², as the mean of its two sides."]}, "run_times": {"this_property": ["The learned potential PET-OMat, first guess at the structure, which DFT may not use (4 atoms): 10 s on 4 vCPUs (AMD EPYC).", "The learned potential PET-OMat, screening and relaxations of candidate slabs, 3 runs (at most 96 atoms): from 27 s (1 face) to 56 s (7 faces) on 16 vCPUs, summing to 1.9 min.", "r²SCAN relaxation in a fixed cell, 5 runs (spin-polarised, cell with vacuum): from 37 s (16 atoms, 81 k-points, 5 steps) to 6.0 min (32 atoms, 54 k-points, 5 steps) on 16 vCPUs, summing to 11 min.", "r²SCAN single point, 7 runs (spin-polarised): from 39 s (8 atoms, 2,300 k-points) to 4.3 min (32 atoms, 112 k-points, cell with vacuum) on 16 vCPUs, summing to 16 min.", "r²SCAN single point, 3 runs (4 atoms, spin-polarised): from 3.1 min (3,920 k-points) to 5.9 min (4,620 k-points) on 4 vCPUs (Intel Xeon), summing to 12 min.", "Together these used 8.6 vCPU-hours.", "These runs were for 5 cuts of its faces together."]}}